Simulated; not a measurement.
{"formula": "CoIrPt6", "space_group": "I4/mmm", "property": "plasma frequency and Fermi velocity", "method": {"name": "r²SCAN", "program": "The DFT code and BoltzTraP2 26.3.1", "known_error": "In our tests on 28 metals, its plasma frequencies missed the measured ones by 13% in the median and were mostly too high, most of all in the magnets Fe and FeSn, at 1.7 and 2.6 times the measured."}, "notes": ["BoltzTraP2 interpolated the bands from 10710 irreducible k-points. The sums over the Fermi surface are at 300 K, without spin–orbit coupling. The plasma frequency is Drude's, unscreened. All electrons are taken to have one mean free path λ, which isn't calculated. Correlations that make electrons heavier are left out.", "These are the figures of the magnetic order that is given, and can change much with that order.", "The remaining notes are on the crystal's structure and ground state.", "r²SCAN puts the magnetic metals Cr, Fe and Co too low in energy beside many of their compounds, so one that has been made can seem unstable, most of all where that element is among its competing phases.", "r²SCAN can give a metal moments that are too large, or that the real one lacks, and can choose the wrong order."], "values": {"plasma_frequency_eV": 4.55, "rms_fermi_velocity_1e5_m_per_s": 3.96, "resistivity_times_mean_free_path_1e-16_ohm_m2": 10.4, "lowest_plasma_frequency_eV": 2.43, "highest_plasma_frequency_eV": 5.3, "resistivity_times_mean_free_path_along_best_axis_1e-16_ohm_m2": 7.9, "resistivity_times_mean_free_path_along_worst_axis_1e-16_ohm_m2": 27.5}, "structure": {"cell": {"a": 3.867, "c": 15.747}, "sites": [["Co", "2a", 0, 0, 0], ["Ir", "2b", 0, 0, 0.5], ["Pt", "4e", 0, 0, 0.2529], ["Pt", "8g", 0, 0.5, 0.1185]], "relaxed_in": "r²SCAN", "starting_structure": "a calculated one from the Alexandria database"}, "ground_state": {"method": "r²SCAN", "program": "dft", "energy_above_hull_meV_per_atom": 25, "magnetic_order": "antiferromagnetic"}, "notes_on_the_results": {"notes": ["The plasma frequency is 5.30 eV in the ab plane and 2.43 along c, with a root mean square of 4.55. On their own k-mesh, these sums have 0.74 states per eV and atom at the Fermi level.", "The resistivity times λ is 7.90 × 10⁻¹⁶ Ω m² in the ab plane and 27.5 along c, with a harmonic mean of 10.4."]}, "run_times": {"this_property": ["r²SCAN single point with band energies, 69 runs (16 atoms, 392 k-points, spin-polarised): from 28 s (bands at 44 k-points) to 96 s (bands at 308 k-points) on 16 vCPUs (AMD EPYC), summing to 83 min.", "BoltzTraP2, band interpolation and Boltzmann transport, 5 runs (16 atoms, 36 bands): from 7 s (98 irreducible k-points) to 28 s (1,467 irreducible k-points) on 4 vCPUs (AMD EPYC), summing to 69 s.", "BoltzTraP2, band interpolation and Boltzmann transport, 2 runs (16 atoms, 36 bands): 2.3 min (3,996 irreducible k-points) and 14 min (10,710 irreducible k-points) on 32 vCPUs (AMD EPYC).", "Together these used 31 vCPU-hours."]}}